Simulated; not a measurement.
{"formula": "BaHoAgSe3", "space_group": "Cmcm", "property": "refractive index and optical absorption", "method": {"name": "r²SCAN+rVV10 by independent particles, moved to HSE06's gap, without excitons, local fields, phonons or spin–orbit coupling", "program": "our DFT code", "known_error": "We have no test with 4f electrons held in the core, and in our tests on 54 other crystals with direct gaps over 1.2 eV, it missed the refractive index measured below the gap by 3% on average."}, "notes": ["The 4f electrons of Ho are held in the core, so every transition from or to them is missing, and the real crystal can absorb light below these onsets.", "The onsets share the error of HSE06's gap. In our tests on 80 compounds of Cu or Ag, HSE06 missed the measured gap by 0.35 eV on average, and was usually too narrow.", "Coordinates of k are in the reciprocal axes of the conventional cell.", "The remaining notes are on the crystal's structure and ground state.", "Ho is calculated as trivalent, with its 4f electrons held in the core, so their moment and levels are left out. Its PAW file is pslibrary's, regenerated with an added f projector that was set by agreement with VASP.", "r²SCAN+rVV10 puts Cu's and Ag's filled d levels too high, so such a compound's gap is typically 0.6 to 1.1 eV too narrow, and can close."], "values": {"refractive_index_at_long_wavelengths": 2.57, "electronic_permittivity": 6.6, "refractive_index_at_589_nm": 2.77, "refractive_index_at_589_nm_by_polarisation": {"along a": 2.81, "along b": 2.72, "along c": 2.77}, "birefringence_at_long_wavelengths": 0.056, "birefringence_at_589_nm": 0.09, "abbe_number": null, "onset_of_direct_absorption_at_1_per_μm_eV": 2.46, "onset_above_band_gap_eV": 0.43, "onset_of_direct_absorption_at_10_per_μm_eV": 3.6, "direct_absorption_at_589_nm_per_μm": 0, "efficiency_of_an_ideal_solar_cell_0.5_μm_thick_by_direct_absorption_percent": 9.6}, "structure": {"cell": {"a": 4.234, "b": 14.089, "c": 10.624}, "sites": [["Ag", "4c", 0, 0.468, 0.25], ["Ba", "4c", 0, 0.7505, 0.25], ["Ho", "4a", 0, 0, 0], ["Se", "4c", 0, 0.0784, 0.25], ["Se", "8f", 0, 0.3637, 0.0481]], "relaxed_in": "r²SCAN+rVV10", "starting_structure": "a calculated one, made by putting other elements into a structure from the Materials Project or the Crystallography Open Database and relaxing it with the learned potential PET-OMat"}, "ground_state": {"method": "r²SCAN+rVV10", "program": "our DFT code", "energy_above_hull_meV_per_atom": 0, "magnetic_order_without_4f_moments": "none"}, "notes_on_the_results": {"notes": ["Every transition is moved up by 0.46 eV, which makes the least direct gap 2.34 eV, as in HSE06. The band gap in HSE06 is 2.03 eV, and without phonons nothing is absorbed between the two.", "The transition across r²SCAN+rVV10's least direct gap, at the zone-boundary point k = (0, 1, 0), is weak: its Kane energy 2|p|²/m is 0.12 eV, as a mean over polarisations (0.08 along a, 0.00 along b and 0.29 along c). That is summed over the 2 transitions within about 0.03 eV of the lowest. The first transition at that point whose mean Kane energy is 1 eV or more lies 1.40 eV higher.", "Some polarisation reaches 1 per μm at 2.39 eV, and at 3.11 eV all of them do, a spread of 0.72 eV. By axis, it is first reached at 2.39 eV along a, 2.81 eV along b and 3.11 eV along c.", "Up to 9 eV, the mean ε₂, smoothed by 0.1 eV, has a peak of 12 at 4.3 eV.", "The mean index rises by 0.1772 from 656 to 486 nm, for an Abbe number of 10.0, which doesn't count, since the crystal absorbs at or near those wavelengths.", "Sunlight (AM1.5G) offers 14.0 mA/cm² above the band gap of 2.03 eV, of which a film 500 nm thick on a mirror, with no reflection at its front, absorbs 6.1 by direct transitions. With only the radiative loss of a perfect absorber with that gap, a film's efficiency would be 9.6%. With so indirect a gap a real film also absorbs with a phonon's help, as silicon does, and could be far more efficient."]}, "run_times": {"this_property": ["Our DFT code, HSE06 single point (12 atoms, 48 k-points): 56 s on 16 vCPUs (AMD EPYC 9R45).", "Our DFT code, r²SCAN+rVV10 single point with independent-particle optics (12 atoms, 81 k-points, 166 bands, k·p interpolation between the k-points): 2.8 min on 4 vCPUs (Intel Xeon).", "Our DFT code, r²SCAN+rVV10 single point with independent-particle optics (12 atoms, 81 k-points, 1 k-point for the optics, 42 empty bands): 60 s on 4 vCPUs (Intel Xeon).", "Together these used 30 vCPU-minutes."]}}